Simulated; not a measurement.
{"material": "Al0.75Sc0.25N with O on 6.25% of the anion sites and compensating vacancies on 2.08% of the cation sites, as a (0001) film at -3% biaxial strain", "wanted": "its permittivity, stiffness and piezoelectric constants", "series": ["Al0.75Sc0.25N with 3 O on anion sites and 1 cation vacancy, in a cell of 48 formula units, as a film: the strain changes"], "method": "Plane-wave PAW DFT in our DFT code, at 0 K, in a neutral periodic cell of 48 formula units, Al35Sc12N45O3, with a smooth cutoff centred at 570 eV (510 in HSE06). Structures were searched with the learned potential PET-MAD, and relaxed on the forces of r²SCAN+rVV10. The cations are in one fixed quasi-random arrangement. Vacancies and guest anions are on the lowest sites that a search of the stress-free phase found. The film is a bulk cell with no surfaces, whose plane is held at this strain from the same composition's stress-free wurtzite phase (positive is tensile). Its height is free. Values in r²SCAN, PBEsol and LDA are each relaxed again in that functional, on its own lattice. Gaps are between the last filled and the first empty level on four k-points that include Γ, after a search for lower electronic states, and HSE06's are on the r²SCAN+rVV10 structures. Optical permittivities and Born charges are by perturbation theory, on k-points that our DFT code refines. The ions' harmonic response, the stiffness and the Berry phases are by finite differences on the k-point (¼, ¼, ¼).", "definitions": "Permittivities are relative and at fixed strain, stiffnesses are at fixed field, and piezoelectric constants are the proper ones. All are those of one domain, with no part from moving walls, hopping defects or a change of phase. Axis 3 is c, from a cation to the anion that it bonds along c, and the tensors are averaged about it. d33f = e33/C33 and e31f = e31 − e33·C13/C33 are a clamped film's, kt² = e33²/(e33² + ε₀·ε33·C33), and the sound speed is the longitudinal one at open circuit. Stiffnesses are the slopes of the stress in the strained state, and C13 is that of σ3. The effective polar frequency is that at which one vibration with all the Born charges' strength would give the ions' part of the permittivity. The shifts are means along axis 3, for a field or a strain along it, and linearity is tested only there. Coordinations are Hoppe's effective ones.", "known_errors": ["Mean errors of r²SCAN+rVV10 against measurements at room temperature, with marks that were set beforehand: undoped wurtzites' stiffness, 5% on 15 values (mark 10%); undoped wurtzites' piezoelectric constants, 17% on 6 values (mark 20%); undoped wurtzites' static permittivity, 8% on 5 values (mark 15%); AlScN's stiffness, 5% on 14 values (mark 10%) and 8% on 6 changes with doping (mark 50%); AlScN's piezoelectric constants e, 10% on 11 values (mark 20%) and 22% on 2 changes with doping (mark 50%); AlScN's piezoelectric constants d, 13% on 7 values (mark 30%); d33 in wurtzite alloys other than AlScN, 57% on 4 values (mark 30%), which misses; their gain in d33, 37% on 6 changes with doping (mark 50%); AlN alloys' coupling, 36% on 7 values (mark 30%) and 65% on 2 changes with doping (mark 50%), which misses; AlN alloys' sound speed, 6% on 5 values (mark 7%) and 20% on 3 changes with doping (mark 50%); AlN alloys' static permittivity, 19% on 8 values (mark 20%); wurtzites' optical permittivity, 12% on 11 values (mark 10%) and 37% on 5 changes with doping (mark 50%), which misses.", "For AlN and its alloys alone, the sizes were off by these amounts: static permittivity −35 to +15% (9 values); constants e −13 to +24% (14 values); constants d −22 to +28% (9 values); coupling −4 to +94% (7 values); stiffness −16 to +14% (19 values); optical permittivity −6 to −3% (3 values).", "Most alloys' measured values are films' or resonators', and laboratories differ by up to about half, so that error may not all be the method's. Strained films, GaN's piezoelectric constants and hosts other than AlN, GaN and ZnO weren't checked against measurements.", "Against denser k-meshes, in three alloys, the semilocal permittivities, stiffnesses and e33 moved by 0.2% at most, and the shears' e by under 2%.", "In 8 polar cells VASP, along our DFT code's patterns of shifts, differed on average by 12.6% in the ions' part of ε33, 1.2% in e33 and 0.3% in C33.", "In 12 nitride alloys, the standard deviation between two or three quasi-random arrangements was 0 to 8% in e33, 1 to 12% in d33f and 0 to 5% in ε33."], "phases": {"wurtzite": {"static_permittivity_33": {"r²SCAN+rVV10": 10.56, "r²SCAN": 10.59, "PBEsol": 11.23, "LDA": 10.99}, "static_permittivity_11": {"r²SCAN+rVV10": 8.59, "r²SCAN": 8.6, "PBEsol": 9.12, "LDA": 8.96}, "optical_permittivity_33": {"r²SCAN+rVV10": 4.8, "r²SCAN": 4.78, "PBEsol": 5.23, "LDA": 5.18}, "optical_permittivity_11": {"r²SCAN+rVV10": 4.64, "r²SCAN": 4.62, "PBEsol": 5.04, "LDA": 4.99}, "e33_C_per_m2": {"r²SCAN+rVV10": 1.33, "r²SCAN": 1.28, "PBEsol": 1.39, "LDA": 1.47}, "e31_C_per_m2": {"r²SCAN+rVV10": -0.79, "r²SCAN": -0.77, "PBEsol": -0.79, "LDA": -0.81}, "e15_C_per_m2": {"r²SCAN+rVV10": -0.49, "r²SCAN": -0.47, "PBEsol": -0.49, "LDA": -0.51}, "d33f_pm_per_V": {"r²SCAN+rVV10": 4.1, "r²SCAN": 3.93, "PBEsol": 4.61, "LDA": 4.71}, "e31f_C_per_m2": {"r²SCAN+rVV10": -1.31, "r²SCAN": -1.26, "PBEsol": -1.37, "LDA": -1.44}, "thickness_coupling_kt2_percent": {"r²SCAN+rVV10": 5.5, "r²SCAN": 5.1, "PBEsol": 6.1, "LDA": 6.7}, "C33_GPa": {"r²SCAN+rVV10": 326, "r²SCAN": 326, "PBEsol": 302, "LDA": 313}, "C11_GPa": {"r²SCAN+rVV10": 348, "r²SCAN": 348, "PBEsol": 325, "LDA": 339}, "C12_GPa": {"r²SCAN+rVV10": 174, "r²SCAN": 171, "PBEsol": 167, "LDA": 176}, "C13_GPa": {"r²SCAN+rVV10": 128, "r²SCAN": 125, "PBEsol": 125, "LDA": 133}, "C44_GPa": {"r²SCAN+rVV10": 80, "r²SCAN": 81, "PBEsol": 74, "LDA": 76}, "sound_speed_along_c_km_per_s": {"r²SCAN+rVV10": 10.0, "r²SCAN": 10.0, "PBEsol": 9.67, "LDA": 9.77}, "gap_eV": {"r²SCAN+rVV10": 3.71, "r²SCAN": 3.72, "PBEsol": 3.29, "LDA": 3.28, "HSE06": 4.6}, "lattice_constants_A": {"r²SCAN+rVV10": [3.125, 5.135], "r²SCAN": [3.128, 5.143], "PBEsol": [3.131, 5.138], "LDA": [3.107, 5.093]}, "what_explains_them_in_r²SCAN+rVV10": {"c_over_a": 1.643, "mean_u": 0.3812, "least_and_most_buckling_of_a_column_A": [0.11, 0.71], "volume_per_cation_site_A3": 21.71, "density_g_per_cm3": 3.446, "by_element": {"Al": {"coordination": 4.0, "bond_A": 1.872, "bader_charge_e": 2.5, "born_charge_11_33_e": [2.59, 2.68], "shift_against_N_pm_per_MV_per_cm": 0.21, "shift_against_N_pm_per_percent_of_strain": 0.66}, "Sc": {"coordination": 4.0, "bond_A": 2.046, "bader_charge_e": 1.88, "born_charge_11_33_e": [3.05, 3.19], "shift_against_N_pm_per_MV_per_cm": 0.35, "shift_against_N_pm_per_percent_of_strain": 1.84}, "N": {"coordination": 3.8, "bond_A": 1.902, "bader_charge_e": -2.34, "born_charge_11_33_e": [-2.69, -2.75]}, "O": {"coordination": 2.8, "bond_A": 1.86, "bader_charge_e": -1.59, "born_charge_11_33_e": [-2.03, -2.78], "shift_against_N_pm_per_MV_per_cm": 0.09, "shift_against_N_pm_per_percent_of_strain": 0.01}}, "mean_stress_in_the_plane_GPa": -11.5, "vacancies'_and_guest_anions'_sites": [{"what": "cation vacancy", "bonded_sites": ["N", "O", "O", "O"]}, {"what": "O", "bonded_sites": ["Al", "Al", "Al", "vacancy"], "nearest_vacancy_A": 1.9}, {"what": "O", "bonded_sites": ["Al", "Sc", "Sc", "vacancy"], "nearest_vacancy_A": 1.9}, {"what": "O", "bonded_sites": ["Al", "Sc", "Sc", "vacancy"], "nearest_vacancy_A": 1.9}], "effective_polar_frequency_11_33_per_cm": [653, 560], "ions'_part_of_the_permittivity_33": {"linear": 5.75, "between fields of ±1 MV/cm": 5.75}, "with_the_ions_clamped": {"e33_C_per_m2": -0.65, "C33_GPa": 436}, "ions'_part_of_e33_C_per_m2": {"linear": 1.99, "between strains of ±0.5%": 1.99}}}}, "changes": {"from": "Al0.75Sc0.25N with O on 6.25% of the anion sites and compensating vacancies on 2.08% of the cation sites, as a (0001) film at 0% biaxial strain", "the wurtzite phase's static permittivity along c": {"r²SCAN+rVV10": -0.96, "r²SCAN": -0.95, "PBEsol": -1.1, "LDA": -1.09, "methods_agree_on_the_sign": "yes"}, "the wurtzite phase's e33, in C/m²": {"r²SCAN+rVV10": -0.72, "r²SCAN": -0.7, "PBEsol": -0.76, "LDA": -0.79, "methods_agree_on_the_sign": "yes"}, "the wurtzite phase's d33 with its plane clamped, in pm/V": {"r²SCAN+rVV10": -4.08, "r²SCAN": -3.89, "PBEsol": -4.85, "LDA": -4.95, "methods_agree_on_the_sign": "yes"}, "the wurtzite phase's thickness coupling kt², in %": {"r²SCAN+rVV10": -8.6, "r²SCAN": -8.0, "PBEsol": -9.6, "LDA": -10.2, "methods_agree_on_the_sign": "yes"}, "the wurtzite phase's C33, in GPa": {"r²SCAN+rVV10": 75, "r²SCAN": 73, "PBEsol": 75, "LDA": 79, "methods_agree_on_the_sign": "yes"}}, "r²SCAN+rVV10_structure_of_the_wurtzite_phase": {"cell_A": [[9.374, 0.0, 0.0], [0.0, 10.824, 0.0], [0.0, 0.0, 10.269]], "fractional_positions": {"Al": "0.9998 0.0010 0.9992; 0.1564 0.2522 0.0013; 0.9985 0.1639 0.2495; 0.1637 0.4149 0.2527; 0.9931 0.0000 0.5013; 0.1512 0.2504 0.5007; 0.9921 0.1663 0.7516; 0.1539 0.4133 0.7472; 0.9973 0.4977 0.9958; 0.0035 0.6685 0.2504; 0.1581 0.9192 0.2554; 0.9925 0.4982 0.5054; 0.1542 0.7524 0.5046; 0.9919 0.6644 0.7471; 0.1586 0.9173 0.7478; 0.3285 0.1751 0.2610; 0.5061 0.4114 0.2661; 0.5081 0.2462 0.4997; 0.5067 0.7513 0.9917; 0.5055 0.9208 0.2552; 0.5120 0.7515 0.5076; 0.5061 0.9153 0.7460; 0.8331 0.2495 0.9985; 0.6693 0.1621 0.2586; 0.6743 0.9968 0.5018; 0.8326 0.2485 0.5047; 0.6719 0.1641 0.7475; 0.8349 0.4157 0.7524; 0.6709 0.5052 0.9974; 0.8409 0.7489 0.9971; 0.8385 0.9178 0.2529; 0.6755 0.5010 0.5086; 0.8344 0.7488 0.5012; 0.6776 0.6706 0.7519; 0.8384 0.9150 0.7470", "Sc": "0.1690 0.7436 0.9944; 0.3324 0.0029 0.0088; 0.4993 0.2670 0.0095; 0.3324 0.9953 0.4859; 0.3264 0.1635 0.7413; 0.5019 0.4167 0.7423; 0.3353 0.6732 0.2597; 0.3269 0.4908 0.4789; 0.3328 0.6682 0.7309; 0.6745 0.9993 0.9981; 0.8385 0.4137 0.2492; 0.6673 0.6701 0.2437", "N": "0.0001 0.0021 0.1861; 0.1619 0.2512 0.1871; 0.9933 0.1622 0.4361; 0.1361 0.4068 0.4339; 0.9975 0.0042 0.6866; 0.1448 0.2531 0.6841; 0.9959 0.1659 0.9387; 0.0156 0.5080 0.1773; 0.1586 0.7588 0.1935; 0.9968 0.6617 0.4381; 0.1454 0.9113 0.4370; 0.9954 0.5007 0.6905; 0.1452 0.7558 0.6892; 0.9909 0.6553 0.9294; 0.1584 0.9223 0.9317; 0.3312 0.0045 0.2204; 0.5017 0.2460 0.2104; 0.3278 0.1846 0.4467; 0.5239 0.4093 0.4508; 0.3322 0.9815 0.6891; 0.5117 0.2386 0.6816; 0.3226 0.1812 0.9427; 0.3365 0.4901 0.2504; 0.4988 0.7676 0.1725; 0.3333 0.6844 0.4675; 0.5196 0.9090 0.4370; 0.3147 0.4876 0.6853; 0.5217 0.7540 0.6884; 0.5009 0.9115 0.9280; 0.6705 0.9996 0.2008; 0.8318 0.2363 0.1835; 0.6718 0.1611 0.4431; 0.8317 0.4136 0.4508; 0.6729 0.9989 0.6900; 0.8320 0.2510 0.6906; 0.6707 0.1757 0.9305; 0.8322 0.4152 0.9419; 0.6555 0.4916 0.1786; 0.8481 0.7567 0.1822; 0.6700 0.6634 0.4462; 0.8350 0.9127 0.4393; 0.6823 0.5093 0.6916; 0.8359 0.7526 0.6861; 0.6731 0.6691 0.9407; 0.8494 0.9087 0.9309", "O": "0.1379 0.4040 0.9270; 0.5176 0.4325 0.9343; 0.3519 0.6772 0.9290"}}, "run_times": ["one phase's search with PET-MAD, and its r²SCAN+rVV10 relaxations in our DFT code, 2 runs (95 atoms): 926 to 4,198 s each on 4 vCPUs (AMD EPYC).", "one phase's r²SCAN+rVV10 relaxations in our DFT code as a clamped film, with starts and steps from PET-MAD (95 atoms): 168 s on 8 vCPUs (Intel Xeon).", "r²SCAN+rVV10 relaxations and responses to fields and strains, for 1 phase, in our DFT code (95 atoms): 1,246 s on 16 vCPUs (Intel Xeon).", "the phases relaxed again in r²SCAN, in our DFT code, with steps from PET-MAD (95 atoms): 94 s on 8 vCPUs (Intel Xeon).", "r²SCAN relaxations and responses to fields and strains, for 1 phase, in our DFT code (95 atoms): 406 s on 16 vCPUs (Intel Xeon).", "the phases relaxed again in PBEsol, in our DFT code, with steps from PET-MAD (95 atoms): 159 s on 8 vCPUs (Intel Xeon).", "PBEsol relaxations and responses to fields and strains, for 1 phase, in our DFT code (95 atoms): 356 s on 16 vCPUs (Intel Xeon).", "the phases relaxed again in LDA, in our DFT code, with steps from PET-MAD (95 atoms): 96 s on 8 vCPUs (Intel Xeon).", "LDA relaxations and responses to fields and strains, for 1 phase, in our DFT code (95 atoms): 187 s on 16 vCPUs (AMD EPYC 9R45).", "HSE06 single points in our DFT code, with a search for lower electronic states (95 atoms): 365 s on 16 vCPUs (Intel Xeon)."]}